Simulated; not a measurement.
{"formula": "TiVMoRh", "space_group": "P4mm", "property": "orbital make-up of the electronic states", "method": {"name": "r²SCAN, with Löwdin's projections of the states", "program": "our DFT code", "known_error": "In our tests on 61 crystals, our DFT code and VASP agreed within 0.05 eV on a centre and 1 point on a share nine times in ten, but another choice of orbitals often changes a share by 10 to 60% of itself, and typically moves a centre by 0.1 eV, or by 0.3 for an early metal's d and 0.7 for a metal's p."}, "notes": ["Our DFT code projects the states on free atoms' orbitals, made orthogonal by Löwdin's method, and our own script averages over energy, so counts and shares are approximate.", "A shell's centre is the mean energy of the middle 80% of its filled states, over all its element's atoms, and its marks are the means around their 10% and 90% points. Its count includes its share of the bonds, so a formally empty shell has one too.", "Energies are from the Fermi level, and states are counted down to −12 eV, or −17 for Ti 3d, V 3d and Mo 4d. A shell may have gaps between its marks, so its centre is a mean and needn't be a level. Weight in a distant band can pull a mark far out, and the centre too.", "Densities of states are of both spins, and are converged to about 5%, except beside narrow peaks and in dips. Those at the Fermi level are averaged over about 0.1 eV, so beside a steep edge they take in its tail.", "The rest of the states lies in shells that aren't named, such as most elements' outer s, or in no orbital, as between the atoms. Most metals' empty p shells aren't projected on, so their neighbours' counts and shares take in part of that weight."], "values": {"filled_shells": {"Ti 3d": {"electrons_per_atom": 2.8, "centre_eV": -2.22, "lower_mark_eV": -4.3, "upper_mark_eV": -0.6}, "V 3d": {"electrons_per_atom": 3.8, "centre_eV": -2.11, "lower_mark_eV": -4.2, "upper_mark_eV": -0.5}, "Mo 4d": {"electrons_per_atom": 5.4, "centre_eV": -2.25, "lower_mark_eV": -4.1, "upper_mark_eV": -0.7}, "Rh 4d": {"electrons_per_atom": 8.3, "centre_eV": -3.42, "lower_mark_eV": -4.7, "upper_mark_eV": -1.6}}, "states_at_the_fermi_level_per_eV_per_atom": 0.39, "mean_states_per_eV_per_atom_in_ranges_from_the_fermi_level": {"−1.5 to 0 eV": 0.94, "−0.3 to 0 eV": 0.47, "0 to 0.3 eV": 0.67, "0 to 1.5 eV": 1.12}, "shares_at_the_fermi_level_percent": {"V 3d": 32, "Rh 4d": 25, "Ti 3d": 18, "Mo 4d": 13, "the rest": 12}, "states_at_the_fermi_level_per_eV_per_atom_of_its_element": {"Ti 3d": 0.29, "V 3d": 0.5, "Mo 4d": 0.2, "Rh 4d": 0.39}}, "structure": {"cell": {"a": 3.075, "c": 6.151}, "sites": [["Ti", "1a", 0, 0, 0], ["V", "1a", 0, 0, 0.488], ["Mo", "1b", 0.5, 0.5, 0.2608], ["Rh", "1b", 0.5, 0.5, 0.7485]], "relaxed_in": "r²SCAN", "starting_structure": "a calculated one from the Alexandria database"}, "ground_state": {"method": "r²SCAN", "program": "our DFT code", "energy_above_hull_meV_per_atom": 66, "magnetic_order": "none"}, "notes_on_the_results": {"notes": ["Within 1.5 eV of the Fermi level the density of states, per eV and atom and averaged over about 0.1 eV, is highest (1.41) at +1.10 eV. Within 1.5 eV of the Fermi level it is lowest (0.34) at −0.05 eV."]}, "run_times": {"this_property": ["Our DFT code, r²SCAN single point with density of states (4 atoms, 864 k-points, 4,851-point k-mesh for the density of states): 55 s on 4 vCPUs (Intel Xeon)."]}}